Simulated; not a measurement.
{"molecule": "In(allyl)3", "what": "The cross section and rate for the ionisation of tris(allyl)indium by electrons, with its polarisability, in the gas", "formula": "C9H15In", "ligands": {"allyl": "allyl"}, "about": "Each species is calculated as one molecule in vacuum, in its lowest form found. Molecules are chosen to fill series, and some have never been made.", "series": ["The ions of M(allyl)3, in the gas", "The ions of InX3, in the gas", "The ions of In(allyl)ₙ, in the gas", "The ions of In(allyl)₃₋ₙMeₙ, in the gas"], "method": {"structure": "The lowest form found of the neutral, a singlet, from starts that the learned potential OrbMol-v2 proposed. It was relaxed in ωB97X-D3(BJ), in PySCF.", "cross_section": "The binary-encounter-Bethe (BEB) model of Kim and Rudd (Phys. Rev. A 50, 3954), a formula with no fitted constant, on the binding and kinetic energies of Hartree–Fock orbitals from PySCF 2.15.1. Those are in def2-TZVP. The level with the largest share (99%) of the orbital that ωB97X-D3(BJ)'s ion lacks is moved to ωB97M-V's vertical ionisation energy, as is any that lies above that, and the others keep Hartree–Fock's energies, which are often too deep. The rates depend strongly on those levels, so they're rougher than the peak. It's the total over all the ions that a collision gives, but leaves out excitation followed by autoionisation. Orbitals of like energies are listed together. Atoms beyond Ne have that basis uncontracted, and SBKJC core potentials, after Huo and Kim (Chem. Phys. Lett. 319, 576). Ionisation from those cores is left out.", "on_G₀W₀'s_levels": "The same sum, on ωB97X-D3(BJ)'s orbitals in that basis, with their binding energies from PySCF's G₀W₀ (density-fitted, by analytic continuation), and with no level moved. Each estimates a band of the photoelectron spectrum, without spin–orbit coupling, though beyond about 20 eV a real band often breaks up into satellites. Levels that DFT puts deeper than 40 eV only keep DFT's energies, and are marked so. A level's make-up is Löwdin's, in the free atoms' orbitals.", "dipole_and_polarisability": "ωB97M-V without its VV10 term, in PySCF, with all electrons in x2c-TZVPPall and diffuse functions. The polarisability is the electronic part alone, from the dipole in small static fields."}, "checks_against_measurements": ["On 13 measured peak cross sections of main-group molecules (etchants, CO2 and halides of Si, Ga, Ge and Sn), BEB on Hartree–Fock's levels is off by a mean of 1.54 Å² (20.6%), and it misses the limits that were set beforehand (20% in values, 50% in their differences, and 85% of those with the right sign). Its mean signed error is -9.8%, and its largest is 3.71 Å². Its differences between related molecules are 38% off, and 10 of the 11 that are clearly not zero have the right sign. On those 13, BEB on G₀W₀'s levels is off by 22.7%, and misses the limits too. On 7 more (alcohols, oxides of nitrogen and C2H2), which are too few to judge, the two are off by 12.5% and 20.6%, or 16.1% and 19.5% with a rough value for SiMe4.", "The rates, and the cross sections away from the peak, aren't checked.", "On 240 measured photoelectron bands up to 20 eV, of 50 small closed-shell molecules with no metal (matched in order), G₀W₀ is off by a mean of 0.24 eV (1.6%) and at most 1.0 eV, which passes the limit of 3% that was set beforehand. On 58 measured first bands of closed shells, many with heavy atoms, G₀W₀ is off by a mean of 0.15 eV (1.3%) and at most 0.5 eV, which passes the limit of 3% that was set beforehand. Radicals' aren't checked.", "On 16 measured polarisabilities (of hydrides, halides, three metallocenes and OsO4), ωB97M-V is off by a mean of 0.31 Å³ (3.6%), which passes the limit of 6% that was set beforehand, as do its trends. It had no case like this one, so this counts as unchecked."], "vertical_ionisation_energy_eV": {"ωB97M-V": 7.84, "PBE0-D3(BJ)": 7.49, "r²SCAN-D4": 7.29, "B2GP-PLYP-D3(BJ)": 7.69}, "Hartree–Fock_orbitals_[binding_eV,kinetic_eV,electrons]": [[8.1, 31.2, 4, "moved to the ionisation energy"], [9.5, 27.0, 2], [11.7, 29.0, 4], [13.3, 30.3, 6], [14.1, 30.8, 6], [14.8, 23.7, 2], [15.7, 31.2, 6], [17.2, 27.2, 6], [20.2, 32.6, 6], [24.5, 42.5, 6], [27.5, 108.8, 6], [27.5, 120.9, 4], [28.9, 46.4, 6], [96.9, 89.6, 6], [144.2, 59.7, 2], [305.3, 435.9, 18]], "BEB_cross_section_Å²": {"8 eV": 0.0727, "10 eV": 1.13, "12 eV": 2.43, "15 eV": 5.04, "20 eV": 10.5, "30 eV": 18.6, "50 eV": 25.4, "70 eV": 26.8, "100 eV": 26.0, "200 eV": 20.6, "500 eV": 12.1, "1000 eV": 7.4}, "its_peak": {"eV": 72, "Å²": 26.8}, "BEB_rate_coefficient_for_Maxwellian_electrons_m³_per_s": {"kT = 2 eV": {"value": 1.3e-15, "with_the_methods'_highest_and_lowest_ionisation_energies": [1.3e-15, 1.8e-15]}, "kT = 3 eV": {"value": 8e-15, "with_the_methods'_highest_and_lowest_ionisation_energies": [8e-15, 9.7e-15]}, "kT = 5 eV": {"value": 4.2e-14, "with_the_methods'_highest_and_lowest_ionisation_energies": [4.2e-14, 4.7e-14]}, "kT = 10 eV": {"value": 2e-13, "with_the_methods'_highest_and_lowest_ionisation_energies": [2e-13, 2.1e-13]}}, "on_G₀W₀'s_levels": {"G₀W₀_levels_[binding_eV,kinetic_eV,electrons,make-up]": [[8.0, 33.1, 4, "87% C 2p"], [9.5, 28.7, 2, "85% C 2p"], [11.0, 30.6, 4, "86% C 2p"], [12.4, 30.7, 6, "58% C 2p, 39% H 1s"], [13.1, 32.2, 6, "66% C 2p, 31% H 1s"], [13.8, 25.5, 2, "66% C 2p, 20% In 5s"], [14.4, 31.1, 6, "71% C 2p, 23% H 1s"], [15.7, 27.7, 6, "66% C 2p, 27% H 1s"], [18.2, 33.4, 6, "37% C 2p, 33% H 1s"], [21.3, 45.3, 6, "43% C 2s, 22% H 1s"], [23.7, 107.7, 6, "83% In 4d"], [23.8, 118.3, 4, "97% In 4d"], [24.7, 45.1, 6, "62% C 2s"], [84.8, 89.9, 6, "100% In 4p", "DFT's"], [127.9, 60.5, 2, "98% In 4s", "DFT's"], [279.4, 435.5, 18, "99% C 1s", "DFT's"]], "BEB_cross_section_Å²": {"8 eV": 0.00083, "10 eV": 0.984, "12 eV": 2.36, "15 eV": 5.69, "20 eV": 12.1, "30 eV": 21.3, "50 eV": 28.6, "70 eV": 29.9, "100 eV": 28.8, "200 eV": 22.7, "500 eV": 13.3, "1000 eV": 8.1}, "its_peak": {"eV": 70, "Å²": 29.9}, "BEB_rate_coefficient_for_Maxwellian_electrons_m³_per_s": {"kT = 2 eV": 1.3e-15, "kT = 3 eV": 8.5e-15, "kT = 5 eV": 4.7e-14, "kT = 10 eV": 2.2e-13}, "agreement": "Its first level, at 8.00 eV, is 2% above ωB97M-V's vertical ionisation energy without its spin–orbit shift. Its peak is 11% above that on Hartree–Fock's levels, and its rate at kT = 3 eV is 6% above theirs."}, "in_ωB97M-V": {"dipole_moment_D": 1.61, "mean_polarisability_Å³": 22.8}, "atoms_in_ωB97X-D3(BJ)_Å": "In 0.000 0.000 0.000; C 1.043 1.280 1.402; C 0.657 2.640 0.916; C -0.420 3.342 1.299; H 0.677 1.088 2.422; H 2.129 1.118 1.363; H 1.292 3.058 0.122; H -0.649 4.317 0.860; H -1.099 2.969 2.075; C 2.312 1.385 -2.413; C 1.262 0.558 -2.526; C 1.049 -0.707 -1.759; H 2.368 2.315 -2.986; H 3.156 1.151 -1.754; H 0.440 0.854 -3.192; H 2.001 -1.171 -1.457; H 0.447 -1.436 -2.319; C -2.164 -0.089 0.045; C -2.515 0.952 -0.970; C -2.638 0.758 -2.292; H -2.564 0.148 1.040; H -2.499 -1.092 -0.259; H -2.610 1.978 -0.586; H -2.542 -0.240 -2.735; H -2.853 1.588 -2.971", "run_times": ["ωB97X-D3(BJ) relaxations of a neutral species, with its vibrations, and its single points in four functionals and with spin–orbit coupling, and its ions at that structure, its Hartree–Fock orbitals and its dipole in small fields, in PySCF (25 atoms): 1,157 s on 16 vCPUs (AMD EPYC).", "ωB97X-D3(BJ) single points of a neutral and its cation, with the neutral's Hartree–Fock orbitals and G0W0 levels, in PySCF (25 atoms): 463 s on 16 vCPUs (AMD EPYC)."]}